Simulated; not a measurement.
{"film": "amorphous In₂O₃", "defect": "two H in an oxygen vacancy", "method": "Plane-wave PAW DFT in VASP 6.6.1, with the potentials In_d, Ga_d_GW, Zn, O and H, at 450 eV, in a periodic amorphous cell of about 72 metal atoms, made self-consistent at the one k-point (¼, ¼, ¼). Each run begins with a rough one in PBEsol, which in a charged cell gives a BRMIX warning, as it starts from neutral atoms. Every run is a single point at a structure that r²SCAN relaxed in our DFT code, in a cell that a learned potential had quenched. A defect's structure is a minimum from a search about one site. It needn't be the lowest there, nor its charge the stable one. The cell has one defect for about 100 O, and a uniform background cancels any charge. Its O are matched to the perfect film's by the least movement, which also names any vacant site, and a distance from the defect is from the nearest of that site and its H. r²SCAN and LAK are meta-GGAs, and HSE06 is a screened hybrid. A shift is a core electron's binding energy, as XPS sees it, less its element's mean in the perfect cell. An initial-state shift has no hole, and is that of the depth of r²SCAN's 1s level, for the metals too. A shift with the hole comes from the cost in total energy of taking an electron from one atom's O 1s, In 3d, Ga 2p or Zn 2p shell and out of the cell, while the valence electrons relax, without spin, and the atoms and the other core electrons are held. That cost less the 1s level's depth is set against its mean over eight O, or two atoms of that metal, drawn at random from the perfect cell, and the difference is added to the initial-state shift. A defect's cell is aligned with the perfect one on the levels of the half of the atoms that lie furthest from the defect. The atoms described are any hydroxyl's O, the nearest metal to any H on metal and, where electrons are trapped, the nearby metal or pair of metals whose spheres gain most s electrons in r²SCAN. Beside an H, those must also match the metals that hold the electrons in our DFT code. If that leaves no O or no metal, the most changed one is added, which is that within 4 Å whose 1s level the defect moves most, up or down. In, Ga and Zn count as bonded to O within 2.65, 2.35 and 2.5 Å, and to H within 2.45, 2.2 and 2.25, and H to O within 1.3.", "film's_making": "The film is modelled by 7 cubic, periodic and stoichiometric cells of 180 atoms, with no surface and no hydrogen of their own. A learned potential cooled each from a melt, at 30 K/ps from 1,900 to 700 K, at no pressure. Most compositions were cooled more slowly, but those like this one then tend to crystallise. 5 more of this film's cells were dropped for beginning to crystallise. r²SCAN relaxed the cells to zero pressure, though a cube keeps a shear stress of about 1 GPa, and aged them: it put a vacancy (neutral, and +2) or a proton at each O, or a hydride beside each metal atom, relaxed, undid that and relaxed again, and kept any form that was over 0.04 eV lower with no O–O or metal–metal bond. A wider search can still find lower ones. A sputtered or ALD film isn't made so, and its structure may differ.", "known_errors": "An initial-state shift can have the wrong sign beside a defect: in our first 450 or so defects, r²SCAN's hole added 0.4 to 1.0 eV at a hydroxyl, and took 0.3 to 1.0 eV from a metal with trapped electrons, 0.2 ± 0.1 from a hydride's metal and 0.1 ± 0.2 from an O beside a vacancy. Beside a charged defect that was alone, with no free carriers, the shifts would be roughly 0.2 eV higher for each positive charge and lower for each negative one, which can be 100% of them, and that isn't added. The few drawn atoms leave the zero of the shifts with a hole unsure by about 0.04 eV, or 8% of a shift of 0.5 eV. In five defects' cells, a cutoff of 600 eV or four k-points moved r²SCAN's shifts by at most 0.01 eV, or 2% of their mean size. Between gases, such shifts were within about 5% of those of PySCF with all electrons, though each metal had only two or three gases. No larger cell was tried, and no second code has repeated a film.", "lab_check": "Against hydroxyls' measured O 1s shifts in eight crystalline hydroxides and oxyhydroxides, r²SCAN's were 14% (0.16 eV) off on average, mostly too small, which passes our bar of 25%. LAK's and HSE06's were 12% off. In amorphous InGaZnO₄, ZnGa₂O₄ and ZnAl₂O₄, seven separations of O 1s from a metal's line, less the same in that metal's own oxide, were 92% (0.23 eV) off in r²SCAN, which misses that bar, though the sources themselves scatter by 0.1 to 0.3 eV. The shifts of metal–metal bonds in GaSe and InSe had the right sign and were 33% too small, but are too few for a test. No shift at a vacancy or a hydride was checked.", "series": "XPS shifts: pairs of H in oxygen vacancies in amorphous In₂O₃", "cell": {"name": "cell 2, site 152", "atoms_with_no_defect": "In72 O108", "side_Å": 13.55, "film's_density_g/cm³": 6.77}, "charge": "+2", "hydrogen_is": "one H on metal and a hydroxyl", "metals_about_the_vacant_site_in_the_perfect_film": "In4", "atoms_within_4_Å_of_the_defect_or_described_below,_by_their_numbers_in_this_cell,_xyz_in_Å": "the vacant site: -0.30 0.08 0.07; H 179: 0.00 0.00 0.00; H 180: 0.58 1.71 -2.33; O 142: 1.38 1.97 -1.84; In 42: 0.86 1.72 0.30; In 3: 0.29 -1.89 0.41; O 169: 0.12 -0.10 -3.11; O 112: -2.51 -0.26 0.78; In 4: 2.21 -0.19 -2.72; In 41: 2.40 3.29 -3.41; O 113: 1.85 -1.58 -1.10; O 82: 0.13 1.59 2.29; In 18: -1.84 1.11 2.10; In 55: -1.73 -0.71 -2.26; O 164: 0.90 3.45 -4.74; O 155: 3.09 1.30 -3.94; O 109: -0.58 3.23 0.05; O 91: -2.45 1.20 -2.05; O 115: 2.84 1.24 0.61; O 125: 2.08 -1.69 1.69; O 151: -1.07 -2.44 1.85; O 111: -1.12 -2.58 -1.53; O 77: -0.96 4.57 -2.39; In 0: -2.29 3.22 -1.34; In 61: 3.36 -0.79 0.22; In 10: -0.58 -0.11 -5.11; O 121: -1.47 1.87 -5.27; In 9: 0.57 4.99 -0.80; O 123: 2.03 5.17 -2.52; In 33: -4.03 0.35 -0.50; In 54: -0.61 4.81 -4.38; In 35: -3.04 -1.79 2.16", "atoms": [{"line": "O 1s of atom 142", "is": "a hydroxyl's O", "neighbours_(and_how_many_O_each_metal_has)": "In at 2.22 Å (4 O), In at 2.28 Å (5 O), In at 2.47 Å (6 O); H at 0.980 Å", "from_the_defect_Å": 0.98, "in_the_perfect_film": "In at 2.08 Å (5 O), In at 2.11 Å (5 O), In at 2.19 Å (6 O)", "moved_from_there_Å": 0.26, "initial-state_shift_in_r²SCAN_eV": 1.15, "of_which_the_change_from_the_perfect_film_eV": 1.64, "shift_with_the_hole_eV": {"r²SCAN": 1.77, "LAK": 1.93, "HSE06": 1.8}}, {"line": "In 3d of atom 42", "is": "the nearest metal to an H on metal", "neighbours": "O at 2.07, 2.10, 2.13 and 2.22 Å; H at 1.94 Å; nearest metal In at 3.30 Å", "from_the_defect_Å": 1.94, "in_the_perfect_film": "O at 2.08, 2.10, 2.14, 2.15 and 2.18 Å; nearest metal In at 3.24 Å", "moved_from_there_Å": 0.22, "initial-state_shift_in_r²SCAN_eV": 0.65, "of_which_the_change_from_the_perfect_film_eV": 0.74, "shift_with_the_hole_eV": {"r²SCAN": 0.45, "LAK": 0.47, "HSE06": 0.51}}], "other_atoms_within_4_Å": {"columns": "the atom (and its neighbours), its distance from the defect in Å, its initial-state shift in r²SCAN, and the change in that from the perfect film, in eV", "rows": ["In 3 (5 O and 1 H, was 6 O) 1.96 0.74 0.47", "O 169 (In3) 2.02 -0.07 0.21", "O 112 (In3) 2.35 0.44 0.53", "In 4 (6 O) 2.53 0.44 0.43", "In 41 (5 O) 2.64 0.14 0.38", "O 113 (In4) 2.67 0.65 0.14", "O 82 (In3) 2.72 0.19 0.24", "In 18 (4 O, was 5 O) 2.75 0.46 0.07", "In 55 (5 O) 2.85 0.39 0.24", "O 164 (In3) 2.98 -0.51 0.05", "O 155 (In4) 3.01 0.22 0.33", "O 109 (In4) 3.05 0.39 0.14", "O 91 (In4) 3.08 0.25 0.06", "O 115 (In3) 3.16 0.41 0.34", "O 125 (In4) 3.17 0.17 0.04", "O 151 (In3) 3.18 0.19 0.06", "O 111 (In4) 3.20 0.92 0.38", "O 77 (In4) 3.25 0.10 0.01", "In 0 (6 O) 3.38 -0.06 -0.08", "In 61 (5 O) 3.46 0.28 0.15", "In 10 (6 O) 3.52 -0.22 -0.04", "O 121 (In3) 3.59 -0.42 0.03", "In 9 (6 O) 3.62 0.00 0.07", "O 123 (In4) 3.76 0.07 0.11", "In 33 (6 O) 3.78 -0.24 0.10", "In 54 (5 O) 3.91 -0.13 0.05", "In 35 (5 O) 3.92 0.06 0.05"]}, "initial-state_shifts_in_r²SCAN_of_the_cell's_106_O_other_than_a_hydroxyl's": {"mean_change_from_the_perfect_film_of_the_15_within_4_Å_eV": 0.18, "greatest_eV": {"here": 0.92, "at_the_same_sites_in_the_perfect_film": 0.89}, "number_over_+0.8_eV": {"here": 2, "at_the_same_sites_in_the_perfect_film": 2}}, "rough_addition_to_the_shifts_beside_the_defect_if_it_were_alone,_with_no_background_or_free_carriers,_as_a_point_charge_in_the_film's_calculated_static_permittivity_eV": 0.31, "mean_seconds_for_one_hole_on_16_vCPUs,_with_the_last_two_starting_from_r²SCAN's_orbitals": {"the start in PBEsol": 260, "r²SCAN": 378, "LAK": 554, "HSE06": 2615}, "run_times": ["r²SCAN ground state, with core levels and field gradients, in VASP, 2 runs (180 to 181 atoms): 424 to 587 s each on 16 vCPUs (AMD EPYC, Intel Xeon).", "single points with a core hole in r²SCAN, then LAK, then HSE06, in VASP, 2 runs (181 atoms): 3,498 to 4,118 s each on 16 vCPUs (AMD EPYC).", "LAK ground state, with core levels and field gradients, in VASP (181 atoms): 1,158 s on 16 vCPUs (AMD EPYC).", "HSE06 ground state, with core levels and field gradients, in VASP (181 atoms): 2,771 s on 16 vCPUs (AMD EPYC)."]}